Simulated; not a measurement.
{"formula": "BaSnO3", "space_group": "Pm-3m", "property": "large polarons", "method": {"name": "r²SCAN, by Fröhlich's model and Feynman's solution of it, from the band masses, the Born charges and the vibrations at Γ", "program": "dft", "known_error": "In our tests on six simple semiconductors and halides, the electrons' coupling lay within 20% of the value that follows from measurements in five (listed by Devreese, arXiv:cond-mat/0004497) and was half of it in CuCl (whose measured phonon we took from memory), and holes, edges of d or f bands and compounds of Pb, Bi or Po weren't tested."}, "notes": ["Spin–orbit coupling is left out. Where an edge is made of the levels of Sn, other than s levels, it can change that carrier's mass severalfold, and the other values change with the mass.", "Masses are in electron masses, at the polar phonons' energy from each band edge, and α is the Fröhlich coupling. The model leaves out short-range forces, which can trap a carrier whatever its α.", "The remaining notes are on the crystal's structure and ground state.", "The gap of an oxide of Zn, Cd, In or tetravalent Sn in r²SCAN is often half the real one."], "structure": {"cell": {"a": 4.131}, "sites": [["Ba", "1a", 0, 0, 0], ["Sn", "1b", 0.5, 0.5, 0.5], ["O", "3c", 0, 0.5, 0.5]], "relaxed_in": "r²SCAN", "starting_structure": "a calculated one from the Open Quantum Materials Database"}, "values": {"electron_frohlich_coupling": 1.21, "electron_polaron_binding_meV": 72, "electron_polaron_mass_m_e": 0.24, "hole_frohlich_coupling": 3.54, "hole_polaron_binding_meV": 217, "hole_polaron_mass_m_e": 4.2, "mean_longitudinal_polar_phonon_meV": 58}, "ground_state": {"method": "r²SCAN", "program": "dft", "energy_above_hull_meV_per_atom": 0, "magnetic_order": "none"}, "notes_on_the_results": {"notes": ["ε∞ is 4.35 and ε₀ is 18.3, and 1/ε∞ − 1/ε₀, as a mean over directions, is 0.175. The longitudinal polar modes that screen most lie between 48 and 88 meV.", "Electrons, at Γ: the conductivity mass is 0.20, and α uses ⟨√m⟩² = 0.20. Summed over the polar modes, α is 1.21, and with a mean phonon of 58 meV the length √(ħ/2mω) is 18.3 Å. The polaron is bound by 71.7 meV, and its mass is 0.24.", "Holes, at R: the conductivity mass is 1.8, and α uses ⟨√m⟩² = 1.7, over 3 bands. Summed over the polar modes, α is 3.54, and with a mean phonon of 58 meV the length √(ħ/2mω) is 6.3 Å. The polaron is bound by 217 meV, and its mass is 4.2. The bands' mixing, which is left out, would make the polaron heavier. By direction and band, the masses run from about 0.72 to 13 or more, so one mass stands for them only roughly. At 0.76 Å⁻¹ from this edge the band is still within 0.05 eV of it, where even the heaviest fitted mass would put it 0.18 eV away. So the band is flatter along that way than the model takes it to be, or has another valley there, and these carriers' values are rough.", "The remaining notes are on the crystal's structure and ground state.", "The crystal's relaxation began in space group Imma with 10 atoms in the primitive cell, and ended within 0.03 Å of the higher symmetry of space group Pm-3m."]}, "run_times": {"this_property": ["r²SCAN DFPT Γ-point phonons, permittivity and Born charges with their ground state (5 atoms, 256 k-points, further k-points of its own for the field's response): 22 s on 4 vCPUs (AMD EPYC).", "r²SCAN single point with band energies, 2 runs (5 atoms, 128 k-points, bands at 35 k-points): 6 s each on 4 vCPUs (AMD EPYC).", "Together these used 2.3 vCPU-minutes."]}}